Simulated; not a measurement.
{"formula": "Ag5GaAl2", "space_group": "Immm", "property": "electric field gradients and quadrupole couplings", "method": {"name": "r²SCAN", "program": "dft", "known_error": "In our tests on 74 crystals, 83 quadrupole couplings of various elements lay typically 10% from the measured ones, and within 25% four times in five, though small ones can be far off."}, "notes": ["The gradients are for atoms at rest. Vzz is the tensor's principal value of largest size. A coupling is the size of eQVzz/h, for the isotope's tabulated quadrupole moment Q (Stone, IAEA, INDC(NDS)-0833, 2021). A site's number counts its element's sites in the structure's order."], "caution": "Some of these results are doubtful; see the notes after them.", "values": {"sites": {"Ag1": {"Vzz_1e21_V_per_m2": 3.83, "asymmetry": 0.35}, "Ag2": {"Vzz_1e21_V_per_m2": 4.22, "asymmetry": 0.82}, "Ga": {"Vzz_1e21_V_per_m2": -4.52, "asymmetry": 0.73, "isotope": "69Ga", "quadrupole_coupling_size_MHz": 18.7, "highest_NQR_line_MHz": 10.1}, "Al": {"Vzz_1e21_V_per_m2": -1.13, "asymmetry": 0.8, "Vzz_axis": "along b", "isotope": "27Al", "quadrupole_coupling_size_MHz": 3.99, "highest_NQR_line_MHz": 1.09}}}, "structure": {"cell": {"a": 2.906, "b": 9.019, "c": 10.466}, "sites": [["Ag", "2a", 0, 0, 0], ["Ag", "8l", 0, 0.2749, 0.3651], ["Ga", "2d", 0.5, 0, 0.5], ["Al", "4i", 0, 0, 0.2632]], "relaxed_in": "r²SCAN", "starting_structure": "a calculated one from the Alexandria database"}, "ground_state": {"method": "r²SCAN", "program": "dft", "energy_above_hull_meV_per_atom": 94, "magnetic_order": "none"}, "notes_on_the_results": {"notes": ["By Löwdin's projections, Al's p orbital along the axis of Vzz holds 0.93 electrons, and the two across it 0.76 each on average. These counts move charge from anions to cations, so they compare only between sites with like neighbours, and to about 0.03 electron. In our tests an imbalance of under 0.2 electron followed the gradient poorly.", "At Ag1, Ag2 and Ga, a coarser mesh of k-points may change the gradient by up to a quarter, or by 0.04 × 10²¹ V/m² where it is small.", "Where the asymmetry is near 1, Vzz's sign and axis say little."]}, "run_times": {"this_property": ["r²SCAN single point with electric field gradients, 2 runs (8 atoms): 17 s (1,500 k-points) and 25 s (3,000 k-points) on 16 vCPUs (Intel Xeon).", "r²SCAN single point (8 atoms, 648 k-points): 29 s on 4 vCPUs (Intel Xeon).", "Together these used 13 vCPU-minutes."]}}